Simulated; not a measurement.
{"formula": "Hf2CoAs2", "space_group": "P6_3/mmc", "property": "electric field gradients and quadrupole couplings", "method": {"name": "r²SCAN", "program": "dft", "known_error": "In our tests on 74 crystals, none a known magnet or with a U, 83 quadrupole couplings lay typically 10% from the measured ones, but small ones can be far off, and in four salts with nearly degenerate d orbitals Fe's Mössbauer splittings were mostly 1.6 to 3 times too large."}, "notes": ["The gradients are for atoms at rest. Vzz is the tensor's principal value of largest size. A coupling is the size of eQVzz/h, for the isotope's tabulated quadrupole moment Q (Stone, IAEA, INDC(NDS)-0833, 2021). A site's number counts its element's sites in the structure's order.", "Spin–orbit coupling is left out, which can move the gradients at and beside Hf. In our tests it moved some heavy elements' by next to nothing, and Bi's in Bi₂Se₃ by over half.", "The gradients are those of the magnetic state, whose order, uneven filling of the orbitals or slight distortion can give a site a gradient or an asymmetry that the structure's symmetry forbids. Where it makes a site's atoms differ, the largest is given. An NQR line leaves out the hyperfine field of that order, which would split it.", "The remaining notes are on the crystal's structure and ground state.", "r²SCAN puts the magnetic metals Cr, Fe and Co too low in energy beside many of their compounds, so one that has been made can seem unstable, most of all where that element is among its competing phases.", "r²SCAN can give a metal moments that are too large, or that the real one lacks, and can choose the wrong order."], "caution": "Some of these results are doubtful; see the notes after them.", "values": {"sites": {"Hf": {"Vzz_1e21_V_per_m2": -4.85, "asymmetry": 0.0, "isotope": "177Hf", "quadrupole_coupling_size_MHz": 395, "highest_NQR_line_MHz": 84.7}, "Co": {"Vzz_1e21_V_per_m2": 6.37, "asymmetry": 0.0, "isotope": "59Co", "quadrupole_coupling_size_MHz": 64.7, "highest_NQR_line_MHz": 13.9}, "As1": {"Vzz_1e21_V_per_m2": 8.44, "asymmetry": 0.0, "Vzz_axis": "along c", "isotope": "75As", "quadrupole_coupling_size_MHz": 63.5, "highest_NQR_line_MHz": 31.7}, "As2": {"Vzz_1e21_V_per_m2": -3.29, "asymmetry": 0.0, "Vzz_axis": "along c", "isotope": "75As", "quadrupole_coupling_size_MHz": 24.7, "highest_NQR_line_MHz": 12.4}}}, "structure": {"cell": {"a": 3.976, "c": 12.354}, "sites": [["Hf", "4f", "1/3", "2/3", 0.6167], ["Co", "2b", 0, 0, 0.25], ["As", "2a", 0, 0, 0], ["As", "2c", "1/3", "2/3", 0.25]], "relaxed_in": "r²SCAN", "starting_structure": "a calculated one from the Alexandria database"}, "ground_state": {"method": "r²SCAN", "program": "dft", "energy_above_hull_meV_per_atom": 84, "magnetic_order": "ferromagnetic", "kind_of_order_is_decided_in_this_method": false}, "notes_on_the_results": {"notes": ["By Löwdin's projections, As1's p orbital along the axis of Vzz holds 1.24 electrons, and the two across it 1.33 each on average; As2's p orbital along the axis of Vzz holds 1.35 electrons, and the two across it 1.26 each on average. These counts move charge from anions to cations, so they compare only between sites with like neighbours, and to about 0.03 electron. In our tests an imbalance of under 0.2 electron followed the gradient poorly.", "At Hf and Co, a coarser mesh of k-points may change the gradient by up to a quarter, or by 0.04 × 10²¹ V/m² where it is small.", "The remaining notes are on the crystal's structure and ground state.", "The magnetic order is undecided, since the lowest states are too close to rank with confidence."]}, "run_times": {"this_property": ["r²SCAN single point with electric field gradients, 2 runs (10 atoms, spin-polarised): 60 s (1,536 k-points) and 2.0 min (3,087 k-points) on 16 vCPUs (Intel Xeon).", "r²SCAN single point (10 atoms, 768 k-points, spin-polarised): 61 s on 16 vCPUs (Intel Xeon).", "Together these used 65 vCPU-minutes."]}}